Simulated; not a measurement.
{"formula": "Ba6Mg7", "space_group": "R-3m", "property": "magnetic ground state among collinear orders", "method": {"name": "r²SCAN", "program": "dft", "known_error": "On metals with no moment on V to Ni or in an f shell in our tests, it told rightly whether a magnet has a net moment or is an antiferromagnet in 4 of 7, gave moments to 7 of 18 that have no magnetic order, and made weak magnets' moments several times too large. Its competing phases and elements may have used any of our builds. Put on one zero, their energies agreed within 0.13 meV per atom in nine of ten, but about one magnetic run in fifty ended in another state."}, "notes": ["The moments are spins alone, and a site's is that within a sphere whose radius is about 0.4 of its atom's shortest bond.", "A label such as Ba1 counts that element's sites, in the structure's order."], "caution": "Some of these results are doubtful; see the notes after them.", "values": {"magnetic_order": "antiferromagnetic", "kind_of_order_is_decided_in_this_method": true, "net_moment_μB_per_formula_unit": 0.0, "site_moments_μB": {"Ba1": [0.05, -0.05], "Ba3": [0.15, -0.15]}}, "structure": {"cell": {"a": 6.818, "c": 37.876}, "sites": [["Ba", "6c", 0, 0, 0.1734], ["Ba", "6c", 0, 0, 0.345], ["Ba", "6c", 0, 0, 0.447], ["Mg", "3a", 0, 0, 0], ["Mg", "18h", 0.1575, 0.8425, 0.9296]], "relaxed_in": "r²SCAN", "starting_structure": "a calculated one from the Alexandria database"}, "ground_state": {"method": "r²SCAN", "program": "dft", "energy_above_hull_meV_per_atom": 56}, "notes_on_the_results": {"notes": ["By their coarse meshes of k-points, the list's energies can be several meV off.", "Spins are parallel out to 4.01 Å, and opposed in 2/3 of the Ba3–Ba3 pairs at 6.82 Å and in 2/3 at 7.91 Å. The spins form alternating (110) layers, 3.4 Å apart. DFT often gives a metal weak moments that the real one lacks, so this one's may not be real.", "This is the lowest state found from nine collinear starts. The list's distances and energies, per magnetic atom, are from rougher runs with fewer k-points, on the structure relaxed from parallel spins. With the two compared states relaxed and with the full k-points, this state lies 17.4 meV per magnetic atom below parallel spins. The list leaves out further states, from +7.8 up. The atoms that count as magnetic here are 1/3 of the Ba.", "In its magnetic order, a distortion strains the crystal by up to 0.6% and shifts atoms by up to 0.02 Å, which is averaged out in the structure that is given."]}}